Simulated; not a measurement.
{"formula": "RbGdFeO3", "space_group": "P2_1/m", "property": "relaxed structure and formation energy", "method": {"name": "r²SCAN+U (U = 2.5 eV on Fe)", "program": "dft", "known_error": "On oxides and halides with a U in our tests, it missed measured formation enthalpies by 0.03 eV per atom and volumes by 1% on average. Its competing phases and elements may have used any of our builds. Put on one zero, their energies agreed within 0.13 meV per atom in nine of ten, but about one magnetic run in fifty ended in another state."}, "notes": ["DFT took every step of the relaxation. No distortion of lower symmetry was looked for, except any that an order of spins or orbitals brings, so the crystal may be unstable against one.", "The hull is built from a list of measured and predicted phases of these elements, in the same method. Most of those were relaxed by a learned potential and then loosely by DFT, which in a few left the potential's cell as it was.", "The energies of the metals with a U, and of O₂, F₂ and Cl₂, each have a shift that is fitted to measured formation enthalpies.", "A label such as O1 counts that element's sites, in the structure's order.", "The formation energy is relative to bcc Rb, ferromagnetic hcp Gd, Fe's fitted energy and O₂'s fitted energy.", "Our list of phases has no other structure of this formula, so none was compared.", "Its gap is called direct or indirect in the zone of the magnetic cell, which is twice as large as the crystal's primitive cell and folds its bands.", "In our tests on oxides, the gap in r²SCAN with a U missed measured ones by 0.5 eV on average, and was about as often too wide as too narrow.", "r²SCAN+U can choose the wrong magnetic order, or give one to a crystal that really has none.", "With a U, an order of the d orbitals can distort a crystal far more than it really does."], "caution": "Some of these results are doubtful; see the notes after them.", "values": {"formation_energy_eV_per_atom": -2.318, "energy_above_hull_meV_per_atom": 186, "band_gap_eV": 1.97, "gap_is_direct": true, "least_direct_gap_eV": 1.97, "density_g_per_cm3": 5.38, "volume_Å3_per_atom": 17.81, "magnetic_order": "antiferromagnetic", "kind_of_order_is_decided_in_this_method": false, "net_moment_μB_per_formula_unit": 0.0, "dimensions_of_bonding": 3, "is_polar": false, "nearest_neighbours_Å": {"Fe–O": 1.96, "Gd–O": 2.32, "Rb–O": 3.02}, "neighbours": {"Rb": "8 O (2 at 3.02, 4 at 3.16 and 2 at 3.46 Å) and 3 Fe (1 at 3.43, 1 at 3.46 and 1 at 3.47 Å) [1 more O at 3.96 Å]", "Gd": "6 O (4 at 2.32 and 2 at 2.43 Å) and 4 Fe (2 at 2.95 and 2 at 2.97 Å) [GdO₆ octahedron, angles 79 to 101°]", "Fe": "4 O (2 at 1.96, 1 at 2.02 and 1 at 2.08 Å) and 4 Gd (2 at 2.95 and 2 at 2.97 Å) [FeO₄ tetrahedron, angles 104 to 122°]", "O1": "2 Fe at 2.02 and 2.08 Å (122° apart), 2 Gd at 2.43 Å and 2 Rb at 3.02 Å", "O2": "1 Fe at 1.96 Å, 2 Gd at 2.32 Å and 3 Rb (2 at 3.16 and 1 at 3.46 Å)"}, "shortest_distances_of_other_pairs_Å": {"Rb–Rb": 3.58, "Gd–Gd": 3.58, "Fe–Fe": 3.58}, "lowest_mixture_of_other_formulas": [{"formula": "RbFeO2", "space_group": "Pbca", "share_of_atoms": 0.444, "formation_energy_eV_per_atom": -1.784, "structure_is_from": "the Materials Project"}, {"formula": "Gd2O3", "space_group": "Ia-3", "share_of_atoms": 0.278, "formation_energy_eV_per_atom": -3.81, "structure_is_from": "the Materials Project"}, {"formula": "RbGdO2", "space_group": "R-3m", "share_of_atoms": 0.222, "formation_energy_eV_per_atom": -2.937, "structure_is_from": "the Materials Project"}, {"formula": "Fe", "share_of_atoms": 0.056}], "energy_above_that_mixture_meV_per_atom": 186, "lower_form_from_a_second_start": {"space_group": "Cmcm", "cell": {"a": 3.621, "b": 12.909, "c": 9.25}, "sites": [["Rb", "4c", 0, 0.2958, 0.25], ["Gd", "4a", 0, 0, 0], ["Fe", "4c", 0, 0.5751, 0.25], ["O", "4c", 0, 0.9825, 0.25], ["O", "8f", 0, 0.392, 0.5498]]}}, "structure": {"cell": {"a": 3.578, "b": 9.343, "c": 6.636, "beta": 105.52}, "sites": [["Rb", "2e", 0.2565, 0.25, 0.5174], ["Gd", "2a", 0, 0, 0], ["Fe", "2e", 0.5301, 0.25, 0.0536], ["O", "2e", 0.9434, 0.25, 0.8978], ["O", "4f", 0.3981, 0.569, 0.7919]], "relaxed_in": "r²SCAN+U (U = 2.5 eV on Fe)", "before_relaxation": {"source": "a calculated one from the Open Quantum Materials Database", "space_group": "Cmcm", "cell": {"a": 3.555, "b": 12.569, "c": 9.19}, "sites": [["Rb", "4c", 0, 0.2633, 0.25], ["Gd", "4a", 0, 0, 0], ["Fe", "4c", 0, 0.533, 0.25], ["O", "4c", 0, 0.9502, 0.25], ["O", "8f", 0, 0.3912, 0.5633]]}}, "notes_on_the_results": {"notes": ["A second start reached a lower form with another magnetic state, so the kind of order isn't decided.", "The crystal's structure is within 0.1 Å of space group Cmcm.", "The crystal's relaxation began in space group Cmcm with 12 atoms in the primitive cell, and didn't keep that symmetry.", "Through its 6 O, Gd shares edges with 2 Gd and 4 Fe, and corners with 2 Gd (Gd–O–Gd 149°). Through its 4 O, Fe shares edges with 4 Gd, and corners with 2 Fe (Fe–O–Fe 122°). That count leaves out Rb.", "Started from a learned potential's guess instead, DFT relaxes the crystal into another form, with space group Cmcm and 18.02 Å³ per atom, which is 50 meV per atom lower, and which the energy above the hull doesn't count. That form is ferrimagnetic, with moments of up to 6.85 μB within atomic spheres.", "Neighbours in that form: Rb has 8 O (2 at 3.01, 2 at 3.04 and 4 at 3.55 Å) and 2 Fe at 3.38 Å [1 more O at 4.04 Å]. Gd has 6 O (2 at 2.32 and 4 at 2.33 Å) [GdO₆ octahedron, angles 78 to 102°]. Fe has 4 O (2 at 1.90 and 2 at 2.17 Å, the nearest two 154° apart) [FeO₄, with angles of 97, 113 and 154°]. O1 has 2 Fe at 2.17 Å, 2 Gd at 2.32 Å and 2 Rb at 3.01 Å. O2 has 1 Fe at 1.90 Å, 2 Gd at 2.33 Å and 3 Rb (1 at 3.04 and 2 at 3.55 Å). The shortest Gd–Fe distance is 3.09 Å, Rb–Rb 3.62 Å, Gd–Gd 3.62 Å, Fe–Fe 3.62 Å and Rb–Gd 3.95 Å.", "The other values and the later notes are of the crystal, and not of that form.", "The lowest calculated mixture of competing phases rests on the fitted energy of Fe, with which that metal's compounds are usually off by 0.1 eV for each of its atoms, and seldom by over 0.3. Alloys and other metal-rich compounds of Fe are left out in r²SCAN+U, and one of them might lower the mixture.", "Occupations of the d shells' natural orbitals, out of 1 for each spin, with U = 2.5 eV on Fe: Fe, majority 1.00, 0.99, 0.98 × 2, 0.97 and minority 0.94, 0.12 × 2, 0.09, 0.07.", "The electrons with a U may settle in several states, and this is the lowest that a search found in this cell. The orbitals with a U have less symmetry than the starting structure, and the atoms were free to follow."]}, "run_times": {"relaxation_and_ground_state": ["The learned potential PET-OMat, first guess at the structure, which DFT may not use (12 atoms): 20 s on 4 vCPUs (AMD EPYC).", "r²SCAN+U single point (12 atoms, 40 k-points, spin-polarised): 42 s on 4 vCPUs (Intel Xeon).", "r²SCAN+U search for the lowest filling of the orbitals, 4 runs (spin-polarised, light settings): from 14 s to 61 s (both of those: 12 atoms, 12 k-points) on 4 vCPUs (Intel Xeon), summing to 2.5 min.", "r²SCAN+U single point, 34 runs (spin-polarised): from 12 s (12 atoms, 24 k-points, light settings) to 56 s (24 atoms, 24 k-points, light settings) on 4 vCPUs (Intel Xeon), summing to 14 min.", "r²SCAN+U single point, 5 runs (24 atoms, spin-polarised): from 9 s (24 k-points, light settings) to 20 s (100 k-points) on 16 vCPUs, summing to 69 s.", "r²SCAN+U relaxation, 5 runs (spin-polarised): from 14 s (12 atoms, 160 k-points, 5 steps) to 38 s (24 atoms, 24 k-points, 6 steps) on 16 vCPUs, summing to 1.8 min.", "r²SCAN+U relaxation (12 atoms, 40 k-points, spin-polarised, 2 steps): 23 s on 4 vCPUs (Intel Xeon).", "r²SCAN+U single point with band energies, 2 runs (24 atoms, 100 k-points, spin-polarised): 36 s (bands at 5 k-points) and 1.7 min (bands at 78 k-points) on 16 vCPUs (Intel Xeon).", "Together these used 2.6 vCPU-hours."]}}